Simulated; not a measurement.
{"material": "amorphous SiO₂/largely crystalline HfO₂ with an oxide layer of 75% Ge and 25% Y", "family": "dipole layers between amorphous silica and largely crystalline hafnia", "design": {"dopant": "Ge", "codopant": "Y", "share": 25}, "added_cations_1e14_per_cm2": {"Ge": 5.44, "Y": 1.81}, "method": "Learned potentials made this structure. NEP89 quenched the two films, and PET-MAD relaxed them, and then, with every mass set to 25 u, melted the middle of the stack at 5000 K, held it at 3200 K for 4.5 ps, cooled it to 1400 K in 9 ps and then to 100 K, and relaxed it. r²SCAN at 500 eV (PAW, Γ point, dipole correction) then relaxed it for up to 12 steps, towards 0.12 eV/Å. Atoms tagged 0 stayed where the potentials put them, and those tagged 2 moved as one body. The undoped stacks' and crystalline oxides' values were calculated beforehand in the DFT code, with the same PAW files. A threshold shift is the vacuum step of a blank, which is the same stack with a layer of HfO₂, less this stack's.", "check_against_measurements": "This method missed its check: for six elements, differences between mean shifts were 0.32 V off, where 0.25 was allowed and predicting no change gives 0.44. That supports a large change's direction, and not its size. The other quantities are unchecked. No measured shift was compared for Ge. Measured with Y alone, in other stacks: −0.14 V for 0.1 nm of its oxide, and −0.22 V for 0.7 nm (Zheng et al., IEEE Transactions on Electron Devices, 2022).", "limits": "There is no silicon channel, gate metal or fixed charge, and the layer was put at the interface by hand. The potentials have no explicit long-range electrostatics. PET-MAD's energies favour large dipoles more than r²SCAN's do, so it probably exaggerates differences between layers. The slab's free faces can set its gap. The melt's height is fixed by an assumed volume for each oxide, which the added thickness mostly repeats.", "note": "This is one small glass. Its step scatters from glass to glass by 0.6 to 1.2 V, depending on the layer, so only the mean of many is a prediction. A state's shares are as the DFT code divides it among the atoms, and another division would give other shares.", "zero_of_the_shifts": "The blank only adds HfO₂ to HfO₂, which should shift nothing, yet its vacuum step lies 0.26 ± 0.05 V from that of the stack with no layer, for an unknown cause. So the zero of these shifts is unsure by about that much, and those from the blank were mostly more negative than the measured ones. This layer's mean shift is negative from the blank and positive from the stack with no layer, so the calculation doesn't show which way it moves a threshold.", "threshold_shift_of_all_cells_V": {"mean": -0.084, "standard_error": 0.071, "cells": 126, "mean_from_the_stack_with_no_layer": 0.177}, "r2SCAN": {"vacuum_step_hafnia_less_silica_eV": -2.289, "slab_gap_eV": 3.887, "highest_filled_state_shares": {"Si": 0.03, "O": 0.95, "Hf": 0.0, "Ge": 0.0, "Y": 0.01}, "lowest_empty_state_shares": {"Si": 0.01, "O": 0.52, "Hf": 0.32, "Ge": 0.15, "Y": 0.01}, "threshold_shift_V": 0.673, "largest_force_left_eV_per_angstrom": 0.071, "dopants": {"Ge": {"effective_coordination_number": 4.11, "oxygen_bond_angstrom": 1.765, "share_of_its_oxygens_on_Si": 0.16, "share_of_its_oxygens_on_Hf": 0.47}, "Y": {"effective_coordination_number": 4.61, "oxygen_bond_angstrom": 2.229, "share_of_its_oxygens_on_Si": 0.56, "share_of_its_oxygens_on_Hf": 0.33}}, "Si_O_Si_bridges": 43, "oxygens_on_one_Si": 10, "O_O_bonds": 0}, "structure_from_the_learned_potentials": {"cell_angstrom": [10.5, 10.5, 29.0], "elements": "Si O Si O O O O O O Si O O O O Si Si O Si O Si O O O O Si O Si Si O O Si O O Si Si Si O O O Si O Si O O O Si Si Si Si O O O O O O O O O O O Si Si O O Si O O Si O O O O Hf O O O O O O O O O O O Hf Hf Hf O Hf O O O O O Hf Hf O O Hf O Hf O O O Hf O O O O Hf Hf O O Hf O O O O Hf Hf O O Hf Hf O O Hf O O Hf O O O Hf Hf O O O Hf O Hf O Hf O O O O O O O O Ge Ge Ge O O Ge Ge Y O O Ge O Y O O O", "tags": "11101010110010101110000110000110000010011010110111100110111000100001110011112122211211121222111221212222121122212221211121121112211112211221222211111111111111111111111", "positions_angstrom": [[4.717, 9.684, 11.747], [10.136, 0.995, 10.116], [2.314, 1.374, 11.905], [9.895, 1.526, 6.13], [5.634, 3.019, 12.698], [2.95, 8.216, 5.408], [4.369, 8.537, 12.86], [3.954, 6.67, 8.832], [9.019, 9.698, 11.877], [9.994, 0.498, 11.674], [7.539, 0.433, 5.361], [5.524, 9.154, 5.332], [5.773, 5.397, 11.546], [8.316, 4.594, 7.773], [7.494, 9.436, 11.346], [4.426, 3.384, 8.655], [3.042, 0.59, 15.41], [7.216, 4.566, 8.97], [1.955, 2.096, 10.465], [0.412, 2.685, 6.673], [1.203, 8.597, 7.319], [1.874, 0.763, 8.297], [1.94, 2.366, 6.256], [7.407, 6.038, 9.636], [5.453, 3.297, 14.31], [10.326, 4.081, 6.108], [7.068, 9.426, 5.803], [8.041, 10.284, 8.402], [0.317, 2.795, 8.302], [4.823, 8.993, 10.248], [9.674, 2.17, 14.037], [9.375, 7.399, 7.353], [2.1, 6.208, 6.902], [9.219, 7.242, 5.736], [4.06, 9.236, 6.062], [2.875, 1.327, 7.107], [9.209, 1.582, 12.624], [3.12, 4.274, 8.327], [8.546, 5.795, 5.41], [7.161, 6.276, 11.232], [6.241, 10.198, 12.073], [1.636, 7.568, 6.129], [7.091, 7.883, 11.426], [5.764, 4.244, 8.302], [7.161, 3.57, 10.317], [5.787, 3.762, 11.251], [8.265, 1.59, 6.238], [3.923, 8.3, 9.089], [1.293, 7.475, 10.251], [4.589, 3.191, 10.285], [7.529, 10.076, 9.871], [0.289, 7.352, 5.203], [3.415, 0.221, 6.063], [8.28, 5.782, 12.253], [1.17, 7.29, 11.823], [9.588, 9.929, 8.067], [4.118, 4.036, 14.776], [3.635, 0.387, 11.804], [2.737, 10.308, 18.922], [7.849, 1.303, 7.817], [10.303, 8.498, 8.116], [2.657, 5.803, 8.376], [1.529, 6.041, 9.517], [7.112, 9.356, 7.435], [8.732, 4.411, 6.229], [4.313, 8.902, 7.613], [8.168, 8.371, 5.201], [0.916, 1.653, 9.309], [2.444, 8.514, 9.764], [10.414, 8.082, 9.671], [4.19, 2.051, 7.753], [7.878, 3.098, 5.737], [0.08, 2.038, 16.579], [4.396, 5.801, 20.081], [0.769, 5.788, 20.153], [9.979, 6.241, 17.946], [0.817, 4.217, 23.798], [4.644, 0.708, 20.089], [4.318, 4.217, 23.798], [0.818, 9.466, 23.798], [9.57, 1.808, 21.789], [1.117, 3.798, 16.392], [5.559, 6.416, 17.762], [7.818, 9.465, 23.797], [7.676, 10.064, 18.105], [4.325, 4.449, 18.359], [5.959, 7.156, 19.65], [4.319, 9.465, 23.798], [2.491, 6.918, 19.708], [6.069, 9.783, 21.978], [6.067, 1.81, 21.789], [9.569, 9.782, 21.977], [7.349, 8.483, 16.804], [2.417, 2.551, 12.969], [0.609, 4.692, 18.143], [2.567, 8.315, 23.369], [4.315, 7.025, 23.736], [3.715, 2.535, 17.556], [9.569, 3.066, 23.371], [0.858, 3.16, 19.493], [4.319, 5.65, 22.268], [7.82, 4.216, 23.799], [7.821, 7.024, 23.739], [4.32, 1.776, 23.745], [9.657, 7.172, 19.62], [2.568, 4.534, 21.98], [7.868, 5.586, 16.335], [1.199, 9.187, 16.738], [9.569, 4.53, 21.976], [6.069, 3.065, 23.372], [9.569, 8.314, 23.369], [7.816, 0.667, 20.062], [0.818, 7.024, 23.742], [4.32, 0.403, 22.273], [2.563, 7.061, 21.784], [6.243, 9.115, 19.216], [0.819, 1.775, 23.744], [9.341, 3.374, 17.732], [7.483, 3.319, 16.657], [0.67, 9.941, 18.487], [2.57, 1.813, 21.79], [9.521, 0.735, 17.94], [9.471, 2.097, 19.68], [2.568, 3.067, 23.373], [2.536, 5.532, 18.164], [6.868, 3.971, 14.781], [2.539, 1.799, 19.484], [6.07, 4.533, 21.98], [6.069, 7.058, 21.786], [6.3, 2.273, 19.683], [9.221, 8.97, 18.875], [0.687, 0.701, 20.178], [7.93, 3.252, 20.135], [7.82, 0.4, 22.271], [0.818, 5.652, 22.268], [1.05, 8.26, 19.593], [4.204, 3.194, 19.862], [7.818, 1.774, 23.74], [0.82, 0.403, 22.272], [7.784, 6.404, 20.001], [7.821, 5.65, 22.269], [9.572, 7.058, 21.786], [6.068, 8.315, 23.368], [2.57, 9.786, 21.981], [1.03, 0.349, 12.154], [3.017, 6.424, 13.859], [1.445, 1.312, 17.739], [1.576, 8.956, 14.021], [4.039, 8.199, 19.446], [3.76, 8.395, 15.687], [0.42, 6.176, 14.294], [2.361, 9.469, 15.501], [4.286, 1.287, 16.421], [4.366, 7.533, 14.282], [0.423, 1.397, 14.747], [5.556, 1.974, 15.392], [1.462, 7.301, 13.521], [6.698, 6.891, 16.453], [1.978, 4.147, 14.29], [8.678, 2.134, 15.39], [5.012, 10.444, 17.356], [4.462, 9.845, 18.95], [6.191, 3.859, 18.147], [8.81, 5.403, 14.191], [10.103, 3.716, 13.881], [5.903, 6.887, 14.826], [7.032, 1.566, 17.813]]}, "structure_after_r2SCAN": {"cell_angstrom": [10.5, 10.5, 29.0], "elements": "Si O Si O O O O O O Si O O O O Si Si O Si O Si O O O O Si O Si Si O O Si O O Si Si Si O O O Si O Si O O O Si Si Si Si O O O O O O O O O O O Si Si O O Si O O Si O O O O Hf O O O O O O O O O O O Hf Hf Hf O Hf O O O O O Hf Hf O O Hf O Hf O O O Hf O O O O Hf Hf O O Hf O O O O Hf Hf O O Hf Hf O O Hf O O Hf O O O Hf Hf O O O Hf O Hf O Hf O O O O O O O O Ge Ge Ge O O Ge Ge Y O O Ge O Y O O O", "tags": "11101010110010101110000110000110000010011010110111100110111000100001110011112122211211121222111221212222121122212221211121121112211112211221222211111111111111111111111", "positions_angstrom": [[4.831, 9.69, 11.686], [10.191, 0.969, 10.094], [2.434, 1.368, 11.832], [9.895, 1.526, 6.13], [5.816, 2.983, 12.65], [2.95, 8.216, 5.408], [4.502, 8.569, 12.824], [3.954, 6.67, 8.832], [9.117, 9.686, 11.883], [10.103, 0.472, 11.642], [7.539, 0.433, 5.361], [5.524, 9.154, 5.332], [5.871, 5.386, 11.582], [8.316, 4.594, 7.773], [7.592, 9.421, 11.357], [4.426, 3.384, 8.655], [3.375, 0.556, 15.278], [7.215, 4.586, 8.945], [1.999, 2.125, 10.433], [0.412, 2.685, 6.673], [1.203, 8.597, 7.319], [1.874, 0.763, 8.297], [1.94, 2.366, 6.256], [7.377, 6.068, 9.601], [5.732, 3.292, 14.252], [10.326, 4.081, 6.108], [7.068, 9.426, 5.803], [8.041, 10.284, 8.402], [0.317, 2.795, 8.302], [4.91, 8.956, 10.214], [9.954, 2.178, 13.935], [9.375, 7.399, 7.353], [2.1, 6.208, 6.902], [9.219, 7.242, 5.736], [4.06, 9.236, 6.062], [2.875, 1.327, 7.107], [9.357, 1.584, 12.584], [3.12, 4.274, 8.327], [8.546, 5.795, 5.41], [7.243, 6.271, 11.21], [6.342, 10.21, 12.054], [1.636, 7.568, 6.129], [7.182, 7.871, 11.476], [5.764, 4.244, 8.302], [7.219, 3.582, 10.275], [5.868, 3.76, 11.222], [8.265, 1.59, 6.238], [3.956, 8.293, 9.081], [1.328, 7.494, 10.231], [4.629, 3.21, 10.291], [7.588, 10.046, 9.882], [0.289, 7.352, 5.203], [3.415, 0.221, 6.063], [8.44, 5.746, 12.124], [1.247, 7.29, 11.806], [9.588, 9.929, 8.067], [4.418, 4.048, 14.771], [3.742, 0.379, 11.696], [3.118, 10.314, 18.774], [7.849, 1.303, 7.817], [10.303, 8.498, 8.116], [2.657, 5.803, 8.376], [1.535, 6.052, 9.514], [7.112, 9.356, 7.435], [8.732, 4.411, 6.229], [4.313, 8.902, 7.613], [8.168, 8.371, 5.201], [0.943, 1.667, 9.297], [2.487, 8.532, 9.768], [10.441, 8.102, 9.676], [4.19, 2.051, 7.753], [7.878, 3.098, 5.737], [0.442, 2.034, 16.442], [4.788, 5.806, 19.92], [1.163, 5.788, 20.0], [10.344, 6.226, 17.802], [1.218, 4.221, 23.641], [5.039, 0.709, 19.938], [4.719, 4.221, 23.641], [1.219, 9.47, 23.642], [9.971, 1.812, 21.632], [1.472, 3.789, 16.249], [5.923, 6.441, 17.605], [8.219, 9.469, 23.641], [8.054, 10.078, 17.954], [4.684, 4.442, 18.195], [6.353, 7.154, 19.489], [4.72, 9.47, 23.641], [2.885, 6.918, 19.55], [6.47, 9.787, 21.822], [6.468, 1.814, 21.632], [9.97, 9.786, 21.821], [7.7, 8.516, 16.628], [2.634, 2.527, 12.902], [0.993, 4.692, 18.002], [2.969, 8.319, 23.212], [4.716, 7.029, 23.579], [4.08, 2.499, 17.446], [9.97, 3.07, 23.214], [1.258, 3.167, 19.359], [4.72, 5.654, 22.111], [8.222, 4.22, 23.642], [8.222, 7.028, 23.582], [4.721, 1.78, 23.588], [10.043, 7.171, 19.461], [2.969, 4.539, 21.823], [8.21, 5.623, 16.172], [1.492, 9.201, 16.606], [9.97, 4.534, 21.819], [6.47, 3.069, 23.215], [9.97, 8.319, 23.212], [8.208, 0.671, 19.915], [1.22, 7.028, 23.585], [4.721, 0.408, 22.116], [2.964, 7.065, 21.628], [6.633, 9.114, 19.068], [1.22, 1.779, 23.587], [9.722, 3.385, 17.624], [7.856, 3.371, 16.552], [1.028, 9.942, 18.36], [2.971, 1.817, 21.633], [9.885, 0.737, 17.796], [9.847, 2.104, 19.53], [2.97, 3.071, 23.216], [2.915, 5.536, 18.008], [7.156, 3.968, 14.686], [2.917, 1.804, 19.327], [6.471, 4.537, 21.823], [6.47, 7.063, 21.63], [6.668, 2.296, 19.542], [9.584, 8.963, 18.726], [1.069, 0.706, 20.034], [8.31, 3.252, 20.0], [8.221, 0.404, 22.114], [1.219, 5.656, 22.112], [1.438, 8.246, 19.419], [4.578, 3.212, 19.722], [8.22, 1.778, 23.584], [1.221, 0.407, 22.115], [8.177, 6.401, 19.858], [8.222, 5.654, 22.112], [9.973, 7.062, 21.63], [6.47, 8.32, 23.211], [2.971, 9.791, 21.824], [1.15, 0.34, 12.095], [3.282, 6.398, 13.722], [1.801, 1.311, 17.601], [1.852, 8.957, 13.922], [4.429, 8.208, 19.337], [4.007, 8.308, 15.62], [0.706, 6.168, 14.259], [2.672, 9.45, 15.386], [4.619, 1.253, 16.291], [4.629, 7.501, 14.184], [0.684, 1.351, 14.618], [5.866, 1.941, 15.265], [1.718, 7.297, 13.454], [7.038, 6.93, 16.286], [2.288, 4.176, 14.165], [9.006, 2.188, 15.312], [5.376, 10.419, 17.2], [4.844, 9.843, 18.803], [6.557, 3.887, 18.033], [9.116, 5.4, 14.018], [10.42, 3.705, 13.734], [6.204, 6.915, 14.682], [7.398, 1.589, 17.689]]}, "run_times": ["melt and quench of 2 cells with the learned potential PET-MAD, 64 runs (167 atoms): 2,322 to 6,673 s each on 4 vCPUs (AMD EPYC, Intel Xeon).", "r²SCAN relaxation, 127 runs (167 atoms): 107 to 737 s each on 16 vCPUs (AMD EPYC, Intel Xeon).", "HSE06 single point, 4 runs (167 atoms): 471 to 529 s each on 16 vCPUs (AMD EPYC)."]}